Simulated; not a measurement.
{"formula": "Ac2SnO2", "space_group": "I4/mmm", "property": "Bader charges", "method": {"name": "r²SCAN+rVV10, with Bader's analysis of the density", "program": "our DFT code", "known_error": "In our tests on over 100 crystals, our DFT code's and VASP's mean charges of an element differed by 0.01 e in the median, and by about 0.3 e at most, in perchlorates, where our DFT code's match a calculation with all the electrons."}, "notes": ["A Bader charge is not an oxidation state: in a salt it's usually smaller, and in an alloy it also counts how the atoms share the space.", "Our own script averages the atoms' charges, and gives any maximum of the density on a bond between two like atoms of a non-metal or metalloid to those atoms.", "The values leave out spin–orbit coupling.", "The remaining notes are on the crystal's structure and ground state.", "The ground state's two gaps alone don't show whether spin–orbit coupling has inverted the bands.", "r²SCAN+rVV10 can choose the wrong magnetic order, or give one to a crystal that really has none."], "caution": "The crystal's structure or ground state is in some doubt; see the notes after the results.", "values": {"mean_charges_e": {"Ac": 2.06, "Sn": -1.23, "O": -1.45}, "mean_basin_volumes_Å3": {"Ac": 25.1, "Sn": 50.6, "O": 14.4}}, "structure": {"cell": {"a": 4.123, "c": 15.258}, "sites": [["Ac", "4e", 0, 0, 0.3359], ["Sn", "2a", 0, 0, 0], ["O", "4d", 0, 0.5, 0.25]], "relaxed_in": "r²SCAN+rVV10", "starting_structure": "a calculated one from the Alexandria database"}, "ground_state": {"method": "r²SCAN+rVV10", "program": "our DFT code", "energy_above_hull_meV_per_atom": 0, "magnetic_order": "antiferromagnetic"}, "notes_on_the_results": {"notes": ["The remaining notes are on the crystal's structure and ground state.", "In r²SCAN+rVV10, a gap as narrow as this crystal's is often half the real one, or less."]}, "run_times": {"this_property": ["Our DFT code, r²SCAN+rVV10 single point with Bader charges (10 atoms, 160 k-points, spin-polarised): 20 s on 16 vCPUs (Intel Xeon)."]}}